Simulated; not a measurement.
{"formula": "SrPtAg", "space_group": "P2_1/c", "property": "optical response and colour of a metal", "method": {"name": "r²SCAN", "program": "dft", "known_error": "In our tests on 21 metals, its reflectance near 633 nm missed the measured one by 4 percentage points in the median, but by 19 to 28 in copper, TiN and AuAl₂, and in an earlier test by 38 in VN."}, "notes": ["The spectrum is that of independent particles, without local fields or spin–orbit coupling. The free electrons' damping isn't calculated, but taken as 0.1 eV. The transitions between bands are smeared by 0.1 eV, and their lifetimes, which would smooth peaks and dips, are left out.", "A reflectance is a flat surface's at normal incidence, and the colour is that of its mirror reflection in daylight. They and ε are means over polarisations. The film is free-standing and has that mean ε, and the sunlight is AM1.5G. The sphere is far smaller than the wavelength, and a value for a range is a mean over photon energy.", "r²SCAN puts the filled d bands of Ag too high, so any transitions from them begin too low, in a true metal by some tenths of an eV.", "The lowest plasmon is taken as the first energy at which ε₁ rises through zero with an ε₂ under 2, or under 5 if that zero is sharp. The strongest peak of energy loss can lie far higher."], "structure": {"cell": {"a": 6.638, "b": 5.711, "c": 8.031, "beta": 111.43}, "sites": [["Sr", "4e", 0.1884, 0.1101, 0.3765], ["Pt", "4e", 0.1801, 0.616, 0.5311], ["Ag", "4e", 0.4204, 0.5968, 0.3062]], "relaxed_in": "r²SCAN", "starting_structure": "a calculated one from the Alexandria database"}, "values": {"unscreened_plasma_energy_of_free_electrons_eV": 2.83, "least_unscreened_plasma_energy_over_polarisations_eV": 2.45, "polarisation_of_plasmon_and_onset": "in the direction in which the crystal conducts best", "lowest_plasmon_eV": 7.61, "interband_onset_eV": null, "reflectance_percent": {"450 nm": 42, "550 nm": 44, "633 nm": 45, "650 nm": 45}, "permittivity_at_633_nm": {"ε1": 0.58, "ε2": 12}, "interband_ε2": {"0.5 eV": 41, "0.75 eV": 36, "1 eV": 25, "1.25 eV": 19, "1.5 eV": 14, "2 eV": 12, "3 eV": 9.5, "5 eV": 5.3}, "colour_CIELAB": {"L*": 72, "a*": 0, "b*": 2, "C*": 2}, "sunlight_absorbed_by_an_opaque_piece_percent": 50, "daylight_through_a_10_nm_film_percent": 38, "width_of_hyperbolic_range_eV": 0.0, "absorption_of_a_small_sphere_in_water_um2_per_um3": {"400 to 700 nm": 20, "700 to 1350 nm": 8.1}, "mean_interband_ε2_from_800_to_2500_nm": 26}, "ground_state": {"method": "r²SCAN", "program": "dft", "energy_above_hull_meV_per_atom": 62, "magnetic_order": "none"}, "notes_on_the_results": {"notes": ["The free electrons' plasma energy is 2.83 eV (3.3 nearly perpendicular to the bc plane, 2.7 along b and 2.5 at 8° from c). The plasmon is given for light polarised in the direction in which the crystal conducts best. That polarisation's ε₁ first rises through zero at 6.94 eV, but with an ε₂ of 2.4 that is too damped to count as a plasmon. With such a loss a zero counts only if its width is under a fifth of its energy, and this one's width is more than that energy. The lowest zero that is sharp, or has little loss, is the plasmon at 7.61 eV.", "For light polarised in the direction in which the crystal conducts best, the ε₂ of the transitions between bands is already over 1 at 0.3 eV, the lowest energy that is looked at, so no onset is given. A clear window, in which it stays under 1 just above the plasmon, is looked for only where the plasmon lies under 5 eV.", "At 633 nm, by axis, ε is −6.3 + 15i nearly perpendicular to the bc plane, 3.2 + 9.3i along b and 4.8 + 13i at 5° from c. Depending on the polarisation, the reflectance runs from 36 to 59%, a contrast of 23 points.", "The absorption of a small sphere of it in water has no strong, clear peak between 0.5 and 5 eV, but rises to 82 μm² per μm³ by 5 eV. The sphere's plasmon needs ε₁ near −3.5 and a small ε₂.", "From 1.08 eV to 4.18 eV, ε₁ is negative for one polarisation and positive for another, and that is the widest of several such stretches. But to count as hyperbolic it has to be larger in size than ε₂ in both, and no such range is 0.05 eV wide. Within that stretch it comes nearest at 2.40 eV, where ε is −4.8 + 10i perpendicular to the bc plane and 5.2 + 9.2i along b."]}, "run_times": {"this_property": ["r²SCAN single point with independent-particle optics (12 atoms, 216 k-points, 108-point k-mesh for the optics, 215 bands, k·p interpolation between the k-points): 70 s on 16 vCPUs (Intel Xeon)."]}}